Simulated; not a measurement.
{"formula": "Ta5W4Cr", "space_group": "P4/mmm", "property": "magnetic moments under pressure", "method": {"name": "r²SCAN, from cells of slightly less and more volume with the shape and atoms relaxed, at 0 K", "program": "dft", "known_error": "In our tests of r²SCAN on three strongly magnetic metals, the net moment's fall with pressure was within 12% of the measured one in two of them, but three times too small in YFe₂, and in 29 crystals whose d ln m/d ln V was 1 or more, another meta-GGA found no magnetic order in half, and typically differed by a factor of two in the rest."}, "notes": ["The values leave out spin–orbit coupling.", "The remaining notes are on the crystal's structure and ground state.", "r²SCAN puts the magnetic metals Cr, Fe and Co too low in energy beside many of their compounds, so one that has been made can seem unstable, most of all where that element is among its competing phases.", "r²SCAN can give a metal moments that are too large, or that the real one lacks, and can choose the wrong order."], "caution": "The crystal's structure or ground state is in some doubt; see the notes after the results.", "values": {"log_moment_slope_with_log_volume": 7.64, "hydrostatic_bulk_modulus_GPa": 243}, "structure": {"cell": {"a": 3.205, "c": 16.025}, "sites": [["Ta", "1a", 0, 0, 0], ["Ta", "2g", 0, 0, 0.2029], ["Ta", "2g", 0, 0, 0.4051], ["W", "2h", 0.5, 0.5, 0.1013], ["W", "2h", 0.5, 0.5, 0.3042], ["Cr", "1d", 0.5, 0.5, 0.5]], "relaxed_in": "r²SCAN", "starting_structure": "a calculated one from the Alexandria database"}, "ground_state": {"method": "r²SCAN", "program": "dft", "energy_above_hull_meV_per_atom": 39, "magnetic_order": "ferromagnetic", "kind_of_order_is_decided_in_this_method": false}, "notes_on_the_results": {"notes": ["With 2% less and more volume (steps of 0.02 in ln V), and the shape and atoms relaxed, in the same magnetic order, the pressure changes by +5.06 and −4.65 GPa, which is a bulk modulus of 243 GPa. Each 1% of volume changes a by 0.35% and c by 0.31%.", "The integral of the spin density's size, which is 0.17 μB per atom, changes by −14.61% when squeezed and by +15.96% when stretched, so d ln m/d ln V is 7.64. The net moment changes by −0.086 and +0.091 μB per formula unit.", "The remaining notes are on the crystal's structure and ground state.", "The magnetic order is undecided, since the lowest states are too close to rank with confidence."]}, "run_times": {"this_property": ["r²SCAN relaxation in a fixed cell, 5 runs (10 atoms, 512 k-points, spin-polarised): from 17 s (1 step) to 49 s (3 steps) on 16 vCPUs, summing to 2.5 min."]}}